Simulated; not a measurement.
{"step": "SiBrCl* → SiCl* + Br*", "face": "hexagonal MoSi₂(10-11)", "about": "Part of a network of reactions for the thermal atomic layer deposition of MoSi2 on itself. The slab was cut from the crystal at rev-vdW-DF2's lattice (a = 4.612, c = 6.600 Å), and is 6.8 Å thick, with its lowest 45% of atoms held and Si outermost. In rev-vdW-DF2 it had the lowest surface energy, by only 0.7%, of 24 endings of 6 low-index faces that aren't polar, each in its smallest cell, at chemical potentials midway between those of the film's equilibria with its two neighbouring solids. In rev-vdW-DF2's tests of this slab with Cl, CO and an adatom, a finer k-mesh than the energies' moved an energy of adsorption by up to 0.02 eV (1.5%), a wider cell (where the site was the same) by 0.02 eV (1.3%), and more held layers by 0.03 eV (2.0%), where the percentages are of those energies' mean size. The solid MoSi2 of a cycle's reactions is the usual form, against which this one's static energy is +0.028 eV an atom in rev-vdW-DF2. The film is taken to be this form of the crystal, though it may grow in another, or be amorphous.", "method": "Plane-wave PAW DFT in our DFT code. rev-vdW-DF2 made the structures and vibrations, from starts that learned potentials proposed, and r²SCAN+rVV10, optB88-vdW and RPBE are single points on those structures. optB88-vdW is close kin to rev-vdW-DF2, so their agreement shows little, and RPBE has no dispersion, so it binds large fragments too weakly. A star marks what is adsorbed. Each fragment is alone in its cell on a clean face, where a film that grows is crowded and rough. Energies are electronic, with no zero-point energy unless they say so. The slab is Mo18Si42, with its lowest 27 atoms held, in a cell of 1.07 nm² by 22.5 Å, with a dipole correction. Its k-mesh is 2×2 shifted for structures and 3×3 for energies, which are extrapolated from a Gaussian smearing of 0.2 eV. Each energy had a search for lower electronic states. rev-vdW-DF2's also tested for a magnet, and the other methods have spin only where it found one. Wavenumbers are with the slab held still, so by the reduced mass the stretch of a bond to one of its atoms is too low, by up to about half where that atom is much the lighter. Reactants and products are each at their lowest found, and apart, from runs that aren't among those timed here. Atoms count as bonded within 1.22 times the sum of their covalent radii plus 0.1 Å, and hollows of different stacking aren't told apart.", "search": "The learned potential PET-MAD began 18 scans and 40 guesses with the bonds half made, and refined the lowest, which it also tried at 24 other places. Another learned potential climbed from 32 copies of the lowest tops. DFT tried 3 of the lowest paths, and a lower one may exist. Moves between sites and conformers are taken to be faster than the step. One calculator jumped between all these structures, which is the likely cause of any warning on its trajectory's energy.", "known_errors": ["Against 15 barriers of small molecules on Ru, Rh, Ir and NiAl, derived from measurements (three are those of functionals that match molecular beams, one of them RPBE), the mean absolute error was 0.41 eV (46% of the mean size) in rev-vdW-DF2, 0.50 (55%) in r²SCAN+rVV10, 0.35 (39%) in optB88-vdW and 0.16 (18%) in RPBE. On average rev-vdW-DF2 put the 7 from the gas 0.56 eV (77%) too low, the 5 splittings on the surface 0.29 eV (31%) too low and the 3 recombinations 0.28 eV (22%) too high. In rev-vdW-DF2, 29 differences between them of over 0.2 eV (0.87 on average) were 58% off, and 86% had the right sign. So rev-vdW-DF2 missed our pass mark (0.2 eV and 25%, with differences under 50% off and 85% right in sign). RPBE met it. Trends between faces are barely tested. No measured case had a halogen, a precursor or a large ligand, or was on Mo or a silicide.", "A random 162 steps were searched again on PET-MAD alone, about three times as hard and from another seed. In rev-vdW-DF2 its top was over 0.1 eV lower (about 14% of a typical barrier) in 24, and that much higher in 11. Only 10 of the lower ones were converged saddles that lead to the products, and those were at most 0.5 eV lower.", "As a test of the program alone, VASP made r²SCAN+rVV10 single points on the same structures for 1099 steps of smaller fragments without spin. Its barriers differed from our DFT code's by a mean 0.004 eV (0.6% of their mean size), and by at most 0.03."], "outcome": "The top is a saddle that was converged on DFT's forces, with a negative curvature along its mode. DFT relaxations from its two sides gave the structures before and after it. Those could stop at 0.05 eV/Å, so either may be a shelf and no true minimum.", "top_above_the_reactants_eV": {"rev-vdW-DF2": 0.33, "r²SCAN+rVV10": 0.32, "optB88-vdW": 0.37, "RPBE": 0.37, "range": "0.05 eV, 14% of their mean size (0.05 eV without RPBE)"}, "reaction_energy_eV": {"rev-vdW-DF2": -0.54, "r²SCAN+rVV10": -0.66, "optB88-vdW": -0.43, "RPBE": -0.45, "range": "0.23 eV, 44% of their mean size (0.23 eV without RPBE)", "signs": "agree"}, "rates": {"about": "By transition-state theory, at kT/h over the highest in free energy of the top and the two sides, with no tunnelling, diffusion or count of equivalent paths. Where two fragments meet, a constant is per site, and is to be multiplied by both coverages. The adsorbate's atoms vibrate harmonically on a rigid slab, with imaginary modes and those under 50 cm⁻¹ raised to that, which understates the entropy of what is loosely bound.", "°C": [200, 300, 400], "forward": {"rev-vdW-DF2_zero_point_change_to_the_top_eV": -0.01, "rev-vdW-DF2_prefactor_over_the_top_at_300_°C_per_s": "3.3e+12", "log10_rate_constant_per_s": {"rev-vdW-DF2": [9.1, 9.8, 10.2], "r²SCAN+rVV10": [9.3, 9.9, 10.3], "optB88-vdW": [8.7, 9.4, 9.9], "RPBE": [8.7, 9.4, 9.9], "range": [0.6, 0.5, 0.4], "range_without_RPBE": [0.6, 0.5, 0.4]}}, "backward": {"rev-vdW-DF2_zero_point_change_to_the_top_eV": -0.01, "rev-vdW-DF2_prefactor_over_the_top_at_300_°C_per_s": "4.9e+12", "log10_rate_constant_per_s": {"rev-vdW-DF2": [3.5, 5.1, 6.2], "r²SCAN+rVV10": [2.3, 4.1, 5.4], "optB88-vdW": [4.2, 5.7, 6.7], "RPBE": [4.0, 5.5, 6.6], "range": [1.9, 1.6, 1.3], "range_without_RPBE": [1.9, 1.6, 1.3]}}}, "in_rev-vdW-DF2": {"apart": {"SiBrCl*": "Si to 1 Mo and 1 Si", "Br*": "Br to 1 Mo and 1 Si", "SiCl*": "Si to 2 Mo and 3 Si"}, "along_the_path": {"before": {"eV_against_the_top_on_the_structures_mesh": -0.13, "parting_Si2–Br3_Å": 2.3, "bonded": "Si to 1 Mo and 1 Si"}, "top": {"eV_against_the_top_on_the_structures_mesh": 0.0, "parting_Si2–Br3_Å": 3.02, "bonded": "Si to 1 Mo and 2 Si; Br to 1 Si"}, "after": {"eV_against_the_top_on_the_structures_mesh": -0.28, "parting_Si2–Br3_Å": 3.97, "bonded": "Si to 1 Mo and 3 Si; Br to 1 Si"}}, "at_the_top": {"bonds_to_the_slab_Å": {"Si2–Si(s)": [2.34, 2.81], "Si2–Mo(s)": [2.41], "Br3–Si(s)": [2.36]}, "own_bonds_Å": {"Cl1–Si2": 2.06}, "bader_charge_e": -0.49, "bader_charges_e": {"Cl1": -0.73, "Si2": 0.82, "Br3": -0.59}, "work_function_eV": {"clean": 5.07, "with_it": 5.07}, "d_band_centre_of_the_bonded_atoms_when_clean_eV": -0.1, "largest_move_of_a_slab_atom_Å": 0.83, "wavenumbers_cm-1": "64i 43 62 81 100 166 190 299 547", "structure_Å": "Cl1 0.00 0.00 2.84; Si2 0.73 0.13 0.92; Br3 3.40 -0.98 1.77; Mo(s) 0.60 -0.92 -1.24; Si(s) -1.22 0.84 -0.98; Si(s) 1.87 2.06 0.26; Si(s) 2.98 -1.54 -0.49"}}, "notes_on_the_results": {"doubts": ["Br* moves an atom of the slab by 0.8 Å, so it doesn't simply lie on the face as that was cut.", "The top moves an atom of the slab by 0.83 Å, so it doesn't simply lie on the face as that was cut."]}, "run_times": ["a search for a fragment's poses with the learned potential PET-MAD (63 atoms): 523 s on 16 vCPUs (Intel Xeon).", "a search for a step's saddles with the learned potential PET-MAD (63 atoms): 826 s on 16 vCPUs (Intel Xeon).", "rev-vdW-DF2 search for a saddle and its ends in our DFT code, with the learned potential PET-MAD choosing the steps, 2 runs (63 atoms): 471 to 1,668 s each on 16 vCPUs (AMD EPYC).", "rev-vdW-DF2 relaxation of a slab in our DFT code (60 atoms): 35 s on 16 vCPUs (Intel Xeon).", "rev-vdW-DF2 single point on a slab in our DFT code, with a search for lower electronic states, 3 runs (60 to 63 atoms): 17 to 202 s each on 16 vCPUs (AMD EPYC).", "r²SCAN+rVV10 single point on a slab in our DFT code, with a search for lower electronic states, 2 runs (60 to 63 atoms): 61 to 63 s each on 16 vCPUs (AMD EPYC).", "optB88-vdW single point on a slab in our DFT code, with a search for lower electronic states, 2 runs (60 to 63 atoms): 25 to 101 s each on 16 vCPUs (AMD EPYC, Intel Xeon).", "RPBE single point on a slab in our DFT code, with a search for lower electronic states, 2 runs (60 to 63 atoms): 33 to 34 s each on 16 vCPUs (Intel Xeon).", "searches for saddles and their ends with a learned potential, and not DFT (63 atoms): 17 s on one shared H100.", "rev-vdW-DF2 force constants of an adsorbate by finite differences in our DFT code (63 atoms): 299 s on 16 vCPUs (Intel Xeon)."]}